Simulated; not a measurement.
{"formula": "Rb2CeSe3", "space_group": "C2/m", "property": "effective masses", "method": {"name": "r²SCAN+rVV10 without spin–orbit coupling or phonons, as the bare bands' conductivity masses, averaged over each edge's carriers at 300 K", "program": "The DFT code and BoltzTraP2 26.3.1"}, "notes": ["A carrier's mass is the harmonic mean over directions.", "The distance to the next band is the least at one k-point, among the states within 0.1 eV of the edge.", "A density-of-states mass gives the effective density of states at 300 K, and can lie under the conductivity mass where a band isn't parabolic.", "Values are capped at 50 mₑ. A heavier mass is only rough, and the interpolation's noise can make it far too light.", "Coordinates of k are in the reciprocal axes of the conventional cell.", "The remaining notes are on the crystal's structure and ground state.", "r²SCAN leaves the 4f electron of trivalent Ce at the Fermi level, which can make an insulator a metal. A partly filled 4f shell has several states in r²SCAN, and a calculation can end in one that is up to 0.1 eV per atom above the lowest.", "The gap in r²SCAN+rVV10 is typically 20 to 30% too narrow, by our tests."], "caution": "Some of these results are doubtful; see the notes after them.", "values": {"electron_mass_mₑ": "over 50", "electron_masses_by_direction_mₑ": {"along a": "over 50", "along b": "over 50", "normal to the ab plane": "over 50"}, "electron_density_of_states_mass_mₑ": 33, "effective_density_of_conduction_states_at_300_K_per_cm3": 4.7e+21, "conduction_bottom_at": "zone-boundary point k = (0, 0, 0.5)", "distance_to_the_next_conduction_band_eV": 0.0, "hole_mass_mₑ": 3.2, "hole_masses_by_direction_mₑ": {"at 20° from a": 1.9, "along b": 3.7, "at 20° from the normal to the ab plane": 6.9}, "hole_density_of_states_mass_mₑ": 3.0, "effective_density_of_valence_states_at_300_K_per_cm3": 1.3e+20, "valence_top_at": "Γ", "distance_to_the_next_valence_band_eV": 0.03}, "structure": {"cell": {"a": 7.703, "b": 13.304, "c": 8.256, "beta": 108.28}, "sites": [["Rb", "2a", 0, 0, 0], ["Rb", "2d", 0, 0.5, 0.5], ["Rb", "4g", 0, 0.3484, 0], ["Ce", "4h", 0, 0.168, 0.5], ["Se", "4i", 0.1899, 0, 0.6992], ["Se", "8j", 0.2404, 0.1898, 0.2949]], "relaxed_in": "r²SCAN+rVV10", "starting_structure": "a calculated one, made by putting other elements into a structure from the Materials Project or the Crystallography Open Database and relaxing it with the learned potential PET-OMat"}, "ground_state": {"method": "r²SCAN+rVV10", "program": "dft", "energy_above_hull_meV_per_atom": 2, "magnetic_order": "none"}, "notes_on_the_results": {"notes": ["The conduction band comes within 0.02 eV of its bottom at Γ too.", "Electrons, whose edge lies at the zone-boundary point k = (0, 0, 0.5): 240 mₑ along a, 270 along b and 8700 normal to the ab plane, with a harmonic mean of 370. Their band comes within 0.02 eV of that edge at Γ, where the gap counts as direct. Their density-of-states mass, with all bands and valleys, is 32.7 mₑ. At the edge's own wavevector, the next band lies 0.03 eV higher. Among the states within 0.1 eV of the edge, that vertical distance falls to zero.", "The conduction band may be cerium's 4f, which r²SCAN misplaces.", "The remaining notes are on the crystal's structure and ground state.", "Its Ce comes out tetravalent, with no moment, which is doubtful in a compound without N, O, F or Cl: in our tests Ce was trivalent in all 30 such compounds that had a gap and a measured structure, though most of their formulas ask for that. So the real crystal, if it exists, may have moments on Ce, and then a narrower gap or none, whatever the method's usual error."], "on_the_method": {"known_error": "We have no test on bands as narrow as its electrons' and holes', whose masses depend strongly on the functional, and whose real carriers often hop as small polarons."}}, "run_times": {"this_property": ["r²SCAN+rVV10 single point with band energies, 5 runs (12 atoms, 3×3×3 k-mesh): from 6 s (bands at 52 k-points) to 20 s (bands at 320 k-points) on 16 vCPUs (AMD EPYC), summing to 75 s.", "BoltzTraP2, band interpolation and Boltzmann transport (12 atoms, 19 bands, 551 irreducible k-points): 8 s on 4 vCPUs (AMD EPYC).", "Together these used 21 vCPU-minutes."]}}